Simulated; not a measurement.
{"formula": "Sr2NiPdO5", "space_group": "Cmc2_1", "property": "effective masses", "method": {"name": "r²SCAN+U without spin–orbit coupling or phonons, as the bare bands' conductivity masses, averaged over each edge's carriers at 300 K", "program": "The DFT code and BoltzTraP2 26.3.1"}, "notes": ["A carrier's mass is the harmonic mean over directions.", "The distance to the next band is the least at one k-point, among the states within 0.1 eV of the edge.", "The moments are held in their order, which a real crystal may have lost at 300 K. Another order, even of nearly the same energy, can halve or double a heavy mass.", "These masses can depend strongly on the U, and with the same U two codes differed by a quarter in one of our tests. Real carriers in such a crystal may hop as small polarons, which are left out.", "The remaining notes are on the crystal's structure and ground state.", "In our tests on oxides of divalent Mn or Ni, the gap in r²SCAN with a U was mostly too narrow, by up to 1.8 eV.", "r²SCAN+U can choose the wrong magnetic order, or give one to a crystal that really has none."], "caution": "Some of these results are doubtful; see the notes after them.", "values": {"electron_mass_mₑ": 1.4, "electron_masses_by_direction_mₑ": {"along a": 0.76, "along c": 1.3, "along b": 25}, "electron_density_of_states_mass_mₑ": 3.3, "effective_density_of_conduction_states_at_300_K_per_cm3": 1.5e+20, "distance_to_the_next_conduction_band_of_its_spin_eV": 0.26, "hole_mass_mₑ": 3.1, "hole_masses_by_direction_mₑ": {"along c": 1.6, "along b": 4.1, "along a": 8.3}, "hole_density_of_states_mass_mₑ": 3.4, "effective_density_of_valence_states_at_300_K_per_cm3": 1.6e+20, "distance_to_the_next_valence_band_of_its_spin_eV": 0.2}, "structure": {"cell": {"a": 3.249, "b": 13.791, "c": 10.681}, "sites": [["Sr", "4a", 0, 0.0905, 0], ["Sr", "4a", 0, 0.1349, 0.3591], ["Ni", "4a", 0, 0.4519, 0.2134], ["Pd", "4a", 0, 0.2186, 0.6349], ["O", "4a", 0, 0.0733, 0.6068], ["O", "4a", 0, 0.2697, 0.0152], ["O", "4a", 0, 0.3045, 0.2504], ["O", "4a", 0, 0.3644, 0.6715], ["O", "4a", 0, 0.4997, 0.3775]], "relaxed_in": "r²SCAN+U (U = 2.4 eV on Ni)", "starting_structure": "a calculated one from the Alexandria database"}, "ground_state": {"method": "r²SCAN+U", "program": "dft", "energy_above_hull_meV_per_atom": 104, "magnetic_order": "antiferromagnetic"}, "notes_on_the_results": {"notes": ["The gap of these bands, 0.44 eV, is well under HSE06's, 1.46, but HSE06 can overstate the gaps of such compounds, so either may be the nearer.", "The real crystal may be a metal, without these band edges.", "The magnetic cell is twice as large as the crystal's primitive cell. That folds the bands, so the next band can be the same one, brought from another wavevector."], "on_the_method": {"known_error": "We have no test on magnets or on bands as narrow as its holes', whose masses depend strongly on the functional and the U, and whose real carriers often hop as small polarons."}}, "run_times": {"this_property": ["r²SCAN+U single point with band energies, 9 runs (36 atoms, 96 k-points, spin-polarised): from 87 s (bands at 1 k-point) to 5.8 min (bands at 269 k-points) on 16 vCPUs (AMD EPYC), summing to 41 min.", "BoltzTraP2, band interpolation and Boltzmann transport (36 atoms, 14 bands, 798 irreducible k-points): 30 s on 4 vCPUs (AMD EPYC).", "Together these used 11 vCPU-hours."]}}